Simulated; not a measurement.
{"formula": "MgNi2F6", "space_group": "P-31m", "property": "electric field gradients and quadrupole couplings", "method": {"name": "r²SCAN+U (U = 2.4 eV on Ni)", "program": "our DFT code", "known_error": "In our tests on 74 crystals, none a known magnet or with a U, 83 quadrupole couplings lay typically 10% from the measured ones, but small ones can be far off, and in four salts with nearly degenerate d orbitals Fe's Mössbauer splittings were mostly 1.6 to 3 times too large."}, "notes": ["The gradients are for atoms at rest. Vzz is the tensor's principal value of largest size. A coupling is the size of eQVzz/h, for the isotope's tabulated quadrupole moment Q (Stone, IAEA, INDC(NDS)-0833, 2021).", "The gradient at Ni is less sure than the known error says. In our repeats of gradients over 0.3 × 10²¹ V/m² that passed our other checks, our DFT code's and VASP's sizes differed by over a quarter at 17 of 48 sites of Ni and 12 of 44 of Ir, against 4% of all others.", "The gradients are those of the magnetic state, whose order, uneven filling of the orbitals or slight distortion can give a site a gradient or an asymmetry that the structure's symmetry forbids. Where it makes a site's atoms differ, the largest is given. An NQR line leaves out the hyperfine field of that order, which would split it.", "The remaining notes are on the crystal's structure and ground state.", "In our tests on five chlorides and bromides, the gap in r²SCAN with a U was up to 1.5 eV too narrow. We have tested no fluoride, whose gap may be several eV too narrow.", "r²SCAN+U can choose the wrong magnetic order, or give one to a crystal that really has none."], "caution": "The crystal's structure or ground state is in some doubt; see the notes after the results.", "structure": {"cell": {"a": 5.041, "c": 4.436}, "sites": [["Mg", "1a", 0, 0, 0], ["Ni", "2d", "1/3", "2/3", 0.5], ["F", "6k", 0.3305, 0, 0.2554]], "relaxed_in": "r²SCAN+U (U = 2.4 eV on Ni)", "starting_structure": "a calculated one from the Alexandria database"}, "values": {"sites": {"Mg": {"Vzz_1e21_V_per_m2": 0.11, "asymmetry": 0.0, "Vzz_axis": "along c", "isotope": "25Mg", "quadrupole_coupling_size_MHz": 0.527, "highest_NQR_line_MHz": 0.158}, "Ni": {"Vzz_1e21_V_per_m2": 0.177, "asymmetry": 0.0, "isotope": "61Ni", "quadrupole_coupling_size_MHz": 0.694, "highest_NQR_line_MHz": 0.347}, "F": {"Vzz_1e21_V_per_m2": -8.25, "asymmetry": 0.34}}}, "ground_state": {"method": "r²SCAN+U", "program": "our DFT code", "energy_above_hull_meV_per_atom": 28, "magnetic_order": "antiferromagnetic", "kind_of_order_is_decided_in_this_method": false}, "notes_on_the_results": {"notes": ["The remaining notes are on the crystal's structure and ground state.", "The magnetic order is undecided, since the lowest states are too close to rank with confidence.", "The gap depends on the order: in r²SCAN+U and on the same k-points, another state, with a net moment of 4.0 μB per formula unit, has a gap that is 0.15 eV narrower."]}, "run_times": {"this_property": ["Our DFT code, r²SCAN+U single point with electric field gradients (18 atoms, 320 k-points, spin-polarised): 11 s on 16 vCPUs (AMD EPYC)."]}}